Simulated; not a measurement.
{"formula": "NiF2", "space_group": "P4_2/mnm", "property": "electronic permittivity and Born charges", "method": {"name": "HSE06 perturbation theory, with the ions held, on the structure from r²SCAN+U (U = 2.4 eV on Ni), in its magnetic order", "program": "dft", "known_error": "In our tests of HSE06 on 15 magnetic insulators, beside four in which it gave no value or didn't finish, the electronic permittivity was typically 6% from the measured one, and no crystal's mean error was much over 10%, except in two compounds of Eu, whose values were 20 and 51% too high."}, "notes": ["The indices and the reflectance, at normal incidence, hold well below the gap and above the vibrations, and the polarisability is by Clausius and Mossotti's relation. A single permittivity is a mean over directions, and the single index and the reflectance follow from the mean electronic permittivity. The principal indices are listed lowest first, and the birefringence is their spread.", "Tensors have x along a and y in the plane of a and b, and a Born tensor is that of the atom at its site's listed position, with a row for each direction of the field.", "The structure's stability wasn't tested in HSE06.", "The remaining notes are on the crystal's structure and ground state.", "In our tests on five chlorides and bromides, the gap in r²SCAN with a U was up to 1.5 eV too narrow. We have tested no fluoride, whose gap may be several eV too narrow.", "r²SCAN+U can choose the wrong magnetic order, or give one to a crystal that really has none."], "values": {"electronic_permittivity": 2.45, "refractive_index": 1.57, "principal_refractive_indices": [1.555, 1.555, 1.589], "birefringence": 0.034, "reflectance_below_the_gap": 0.049, "electronic_polarisability_Å3_per_formula_unit": 2.61, "electronic_permittivity_tensor": [[2.42, 0, 0], [0, 2.42, 0], [0, 0, 2.53]], "born_charges_e": [{"site": "Ni", "mean": 2.16, "tensor": [[2.08, 0.18, 0], [0.18, 2.08, 0], [0, 0, 2.32]]}, {"site": "F", "mean": -1.08, "tensor": [[-1.04, -0.45, 0], [-0.45, -1.04, 0], [0, 0, -1.16]]}]}, "measured": ["Measured: refractive index 1.56."], "structure": {"cell": {"a": 4.66, "c": 3.084}, "sites": [["Ni", "2a", 0, 0, 0], ["F", "4f", 0.3035, 0.3035, 0]], "relaxed_in": "r²SCAN+U (U = 2.4 eV on Ni)", "starting_structure": "a measured one from the Crystallography Open Database"}, "ground_state": {"method": "r²SCAN+U", "program": "dft", "energy_above_hull_meV_per_atom": 0, "magnetic_order": "antiferromagnetic"}, "run_times": {"this_property": ["HSE06 single point (6 atoms, 48 k-points, spin-polarised): 10 s on 16 vCPUs (AMD EPYC).", "HSE06 DFPT permittivity and Born charges with their ground state (6 atoms, 48 k-points, 96-point k-mesh for the field's response in a reduced basis, 36-point k-mesh for the exact exchange in that response, spin-polarised): 7.3 min on 16 vCPUs (AMD EPYC).", "Together these used 2.0 vCPU-hours."]}}